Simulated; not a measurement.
{"material": "amorphous Al₇₄Si₁₉P₇ oxide", "family": "silicate glasses and oxynitrides", "design": {"base": "Al", "second": "P", "second_percent": 7, "third": "Si", "third_percent": 19, "fourth": null, "fourth_percent": 0, "nitrogen": 0}, "nominal_atomic_percent": {"Al": 27.77, "O": 62.48, "P": 2.63, "Si": 7.13}, "method": "One cell of this glass, which learned potentials quenched from the melt and DFT then relaxed. One cell's values scatter about the glass's. Springs kept the hot anions from pairing. So fast a quench leaves more disorder than a real glass has, and the composition may really crystallise or unmix. VASP then calculated the cells in r²SCAN+rVV10 at one k-point, without spin. A cell counts as relaxed if no force is over 0.15 eV/Å. A learned potential proposes how the ions follow a strain or a field, and directions in which it slides are pinned. That can leave one cell's modulus a fifth too high. The moduli are Voigt's averages, an upper bound. Neighbours are counted within 1.32 times the cation's usual distance to its three nearest anions, and their means are over the cations. The mean bond length averages each kind of bond's median. The formation energy is from the elements' crystals and molecules, whose runs had their own cutoff and k-meshes, with no correction. The electrons' responses are plain r²SCAN's. The spectrum is of independent electrons on a finer mesh, with the empty bands raised by HSE06's shift. Tauc's line is fitted where α is 30,000 to 200,000 per cm, and no gap is given where it ends well below the cells' lowest transitions. The index is at 633 nm, from ε∞ in a finite field, with that spectrum's dispersion.", "check_against_measurements": {"summary": "Against measurements on dense films and bulk glasses of oxides and oxynitrides, this method's mean error, and its root-mean-square error in a change, were: density 1% low and 5% (45 cases); Young's modulus 18% low and 21% (29 cases); index 1% high and 3% (34 cases); dielectric constant κ 3% low and 37% (76 cases); Tauc gap 13% low and 23% (31 cases, and 1 with no value). Over amorphous materials of all sorts, they were 1% high and 2% for 50 bond lengths, and 1% high and 13% for 53 coordination numbers. No formation energy or thermal conductivity was compared.", "properties": {"density": {"bar": "met", "least_change_taken_as_resolved": "12%"}, "Young's modulus": {"bar": "missed, with an error in a change of 21% (23% among films), against a bar of 11% and 64% for predicting no change", "least_change_taken_as_resolved": "26%"}, "refractive index": {"bar": "missed, with an error in a change of 4.1% among films, against a bar of 3.5% and 19% for predicting no change", "least_change_taken_as_resolved": "7%"}, "dielectric constant κ": {"bar": "missed, with an error in a change of 37% (45% among films), against a bar of 15% and 90% for predicting no change", "least_change_taken_as_resolved": "57%"}, "Tauc gap": {"bar": "missed, with an error in a change of 23%, against a bar of 9% and 39% for predicting no change", "least_change_taken_as_resolved": "26%"}, "mean bond length": {"bar": "missed, with an error in a change of 2.7% among films, against a bar of 2% and 22% for predicting no change", "least_change_taken_as_resolved": "4%"}, "mean coordination number": {"bar": "missed, with an error in a change of 13% (15% among films), against a bar of 10% and 69% for predicting no change", "least_change_taken_as_resolved": "17%"}}}, "atoms_in_the_cell": {"Al": 28, "O": 61, "P": 2, "Si": 7}, "density_g_per_cm3": 2.979, "youngs_modulus_gpa": 134.056, "mean_coordination": 4.541, "mean_bond_length_angstrom": 1.777, "formation_energy_ev_per_atom": -3.103, "static_dielectric_constant": 7.252, "refractive_index": 1.63, "tauc_gap_ev": 5.973, "bulk_modulus_gpa": 92.283, "shear_modulus_gpa": 53.286, "electronic_dielectric_constant": 2.621, "hse06_gap_between_levels_at_gamma_ev": 5.386, "failures": [], "structure_from_the_learned_potential": {"cubic_cell_side_angstrom": 10.357, "positions_angstrom": {"Al": [[4.119, 7.324, 1.914], [9.459, 6.626, 9.262], [8.792, 2.144, 1.771], [0.133, 2.677, 9.699], [3.25, 5.075, 6.552], [1.687, 7.014, 3.891], [6.64, 9.413, 5.853], [3.543, 2.099, 2.205], [0.808, 7.782, 0.894], [5.676, 2.414, 0.76], [6.291, 4.262, 5.519], [0.031, 8.967, 8.382], [7.131, 1.969, 6.284], [1.854, 2.665, 4.866], [7.873, 4.39, 0.323], [1.399, 9.679, 5.351], [4.542, 4.926, 0.445], [5.445, 8.096, 9.551], [5.698, 0.205, 8.622], [8.209, 9.549, 0.178], [3.831, 4.783, 3.625], [9.841, 1.226, 4.248], [6.48, 1.367, 3.609], [6.144, 8.937, 2.795], [0.744, 6.419, 6.548], [5.512, 3.368, 8.581], [2.561, 2.744, 7.978], [9.172, 6.282, 2.84]], "O": [[6.013, 4.283, 10.022], [0.666, 6.239, 10.094], [2.579, 8.07, 1.241], [6.604, 9.479, 9.666], [5.785, 7.187, 2.926], [9.53, 8.2, 10.229], [8.23, 8.759, 6.028], [3.92, 3.839, 8.158], [0.322, 10.066, 6.92], [7.258, 2.914, 1.27], [2.162, 8.798, 3.808], [3.13, 6.282, 3.023], [4.353, 9.076, 2.384], [8.385, 5.371, 9.38], [5.086, 4.908, 2.201], [1.927, 5.79, 7.797], [9.15, 0.624, 0.795], [5.282, 1.532, 2.304], [9.455, 3.404, 0.56], [2.909, 3.215, 3.475], [1.654, 9.109, 9.038], [2.318, 3.403, 6.352], [1.447, 3.718, 9.134], [8.218, 1.616, 3.392], [6.321, 7.316, 8.284], [0.819, 9.491, 1.632], [4.482, 4.647, 5.23], [8.698, 1.137, 6.089], [4.313, 6.348, 7.255], [3.013, 5.491, 10.343], [1.113, 1.442, 0.078], [2.632, 0.647, 2.137], [7.795, 5.692, 1.733], [6.848, 4.907, 3.981], [0.122, 1.677, 2.54], [9.55, 4.916, 3.837], [7.365, 9.211, 1.666], [6.061, 2.372, 4.939], [10.017, 5.047, 6.301], [5.015, 6.919, 0.417], [0.047, 2.962, 4.878], [8.459, 7.567, 3.731], [2.064, 5.97, 5.33], [0.319, 7.675, 5.238], [6.326, 0.422, 6.988], [6.353, 10.02, 4.199], [9.96, 9.806, 4.317], [6.639, 5.808, 6.389], [9.946, 2.137, 8.135], [0.432, 6.869, 2.439], [2.867, 1.055, 8.108], [1.436, 1.007, 4.825], [6.468, 3.276, 7.21], [4.014, 3.103, 0.822], [10.096, 7.331, 7.786], [8.161, 3.605, 5.583], [2.667, 9.248, 6.542], [4.31, 9.367, 8.737], [5.659, 1.757, 9.439], [5.556, 8.083, 6.031], [8.982, 10.101, 8.627]], "P": [[5.713, 6.852, 6.948], [9.48, 4.197, 5.181]], "Si": [[1.817, 5.326, 9.348], [2.79, 9.778, 8.06], [2.637, 9.395, 2.313], [6.449, 5.723, 2.739], [9.225, 8.45, 4.828], [9.533, 0.76, 7.442], [0.444, 0.663, 1.289]]}}, "structure_relaxed_by_dft": {"cubic_cell_side_angstrom": 10.352, "positions_angstrom": {"Al": [[4.115, 7.319, 1.907], [9.439, 6.623, 9.255], [8.795, 2.141, 1.773], [0.128, 2.682, 9.699], [3.252, 5.064, 6.556], [1.687, 7.009, 3.894], [6.638, 9.412, 5.851], [3.532, 2.101, 2.202], [0.806, 7.768, 0.892], [5.67, 2.405, 0.761], [6.29, 4.257, 5.514], [0.03, 8.958, 8.38], [7.137, 1.98, 6.281], [1.852, 2.662, 4.864], [7.873, 4.38, 0.327], [1.397, 9.671, 5.348], [4.54, 4.921, 0.446], [5.446, 8.091, 9.54], [5.694, 0.208, 8.616], [8.204, 9.557, 0.171], [3.821, 4.785, 3.634], [9.838, 1.224, 4.247], [6.478, 1.368, 3.604], [6.129, 8.949, 2.791], [0.743, 6.411, 6.547], [5.507, 3.371, 8.578], [2.56, 2.745, 7.978], [9.176, 6.268, 2.837]], "O": [[6.01, 4.277, 10.022], [0.658, 6.241, 10.085], [2.578, 8.06, 1.235], [6.605, 9.47, 9.647], [5.791, 7.197, 2.912], [9.515, 8.193, 10.228], [8.225, 8.749, 6.025], [3.916, 3.847, 8.149], [0.318, 10.059, 6.918], [7.255, 2.896, 1.263], [2.152, 8.794, 3.809], [3.135, 6.291, 3.033], [4.346, 9.076, 2.382], [8.39, 5.342, 9.366], [5.073, 4.92, 2.201], [1.931, 5.795, 7.793], [9.16, 0.63, 0.785], [5.27, 1.532, 2.309], [9.458, 3.407, 0.576], [2.904, 3.218, 3.476], [1.65, 9.107, 9.039], [2.31, 3.399, 6.352], [1.436, 3.72, 9.116], [8.217, 1.617, 3.39], [6.322, 7.3, 8.279], [0.819, 9.478, 1.629], [4.481, 4.636, 5.234], [8.696, 1.136, 6.077], [4.315, 6.341, 7.247], [3.003, 5.476, 10.351], [1.125, 1.451, 0.072], [2.618, 0.647, 2.123], [7.796, 5.682, 1.732], [6.844, 4.907, 3.977], [0.129, 1.676, 2.543], [9.545, 4.919, 3.852], [7.345, 9.261, 1.665], [6.066, 2.379, 4.931], [10.015, 5.034, 6.305], [5.012, 6.911, 0.408], [0.047, 2.956, 4.88], [8.461, 7.562, 3.715], [2.063, 5.953, 5.325], [0.322, 7.667, 5.237], [6.334, 0.428, 6.987], [6.351, 10.02, 4.201], [9.959, 9.8, 4.315], [6.636, 5.809, 6.37], [9.907, 2.135, 8.147], [0.443, 6.857, 2.442], [2.874, 1.055, 8.1], [1.439, 1.003, 4.829], [6.461, 3.283, 7.205], [4.012, 3.103, 0.823], [10.093, 7.325, 7.781], [8.157, 3.602, 5.58], [2.658, 9.226, 6.541], [4.312, 9.359, 8.729], [5.653, 1.759, 9.431], [5.556, 8.08, 6.034], [8.973, 10.085, 8.627]], "P": [[5.714, 6.846, 6.942], [9.477, 4.188, 5.186]], "Si": [[1.813, 5.325, 9.345], [2.791, 9.769, 8.059], [2.628, 9.387, 2.308], [6.446, 5.726, 2.736], [9.222, 8.442, 4.821], [9.519, 0.754, 7.44], [0.464, 0.666, 1.288]]}}, "run_times": ["melt and quench on the learned potential PET-MAD-S 1.6 (with VASP's single points, to correct its pressure), 6 runs (98 to 99 atoms): 6,589 to 9,668 s each on 4 vCPUs (AMD EPYC).", "r²SCAN+rVV10 relaxation in VASP, 6 runs (98 to 99 atoms): 128 to 440 s each on 16 vCPUs (AMD EPYC, Intel Xeon).", "r²SCAN response to a field in VASP, 4 runs (98 to 99 atoms): 348 to 1,127 s each on 16 vCPUs (AMD EPYC).", "r²SCAN+rVV10 force constants in VASP, 4 runs (98 to 99 atoms): 327 to 666 s each on 16 vCPUs (AMD EPYC, Intel Xeon).", "r²SCAN+rVV10 elastic constants in VASP, 6 runs (98 to 99 atoms): 443 to 924 s each on 16 vCPUs (AMD EPYC, Intel Xeon).", "HSE06 levels in VASP, 4 runs (98 to 99 atoms): 74 to 84 s each on 16 vCPUs (AMD EPYC, Intel Xeon).", "r²SCAN optical spectrum in VASP, 4 runs (98 to 99 atoms): 362 to 617 s each on 16 vCPUs (AMD EPYC, Intel Xeon)."]}